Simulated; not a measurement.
{"title": "Selective deposition: H₂ [hydrogen] on what Ru(cymene)(chd) [(1,3-cyclohexadiene)(p-cymene)ruthenium] leaves on amorphous Ta₂O₅ with 4.7 OH per nm²", "notation": "A star marks what is bound to the surface. ·H marks a molecule or ligand that has taken up a hydrogen. cymene is p-cymene and chd is 1,3-cyclohexadiene. ·H₂ marks one that has taken up two. Where an atom is called the face's, it may be the fragment's.", "series": [{"series": "Selective deposition: H₂ [hydrogen] on what Ru(cymene)(chd) [(1,3-cyclohexadiene)(p-cymene)ruthenium] leaves on each surface", "what_changes": "the surface"}, {"series": "Selective deposition: H₂ [hydrogen] on what each precursor leaves on amorphous Ta₂O₅ with 4.7 OH per nm²", "what_changes": "the precursor"}, {"series": "Selective deposition: each co-reactant on what Ru(cymene)(chd) [(1,3-cyclohexadiene)(p-cymene)ruthenium] leaves on amorphous Ta₂O₅ with 4.7 OH per nm²", "what_changes": "the co-reactant"}], "method": {"slab": "The slab was cut from a glass that the learned potential PET-MAD-S 1.6 quenched from the melt, and that r²SCAN+rVV10 relaxed to zero stress. Its lower part is held, and carries three split water molecules. That potential placed the water, and annealed the slab, and r²SCAN+rVV10 then chose among several forms. It carries the product of the fastest first reaction that was found, O–H* + Ru(cymene)(chd) → O–Ru(cymene)(chd·H)*. For this record DFT relaxed all but the 49 held atoms of the slab's 141 (RuTa₂₄C₁₆H₃₄O₆₆), in a periodic cell of 11.13 by 11.42 Å at 92° (1.27 nm²) that is 30 Å high.", "dft": "Plane-wave PAW DFT, with a cutoff of 540 eV (around which the plane waves fade out), the Γ point alone, Gaussian smearing of 0.01 eV and a dipole correction. Each gas is one molecule in a box, at the same cutoff. Structures were converged on r²SCAN+rVV10's own forces, to 0.03 eV/Å unless a doubt says otherwise, by our optimiser, in which a learned potential only chooses the next point. Each energy is then a single point with a search for lower electronic states, magnetic ones included. The values in HSE06-D3(BJ), optB88-vdW, rev-vdW-DF2 and ωB97M-V are such single points on r²SCAN+rVV10's structures, and not those methods' own minima or saddles.", "search_for_poses": "The bound state is the lowest unreacted one that the searches for reactions met, so only places near the reacting sites were tried.", "search_for_reactions": "The sorts of reaction were chosen by rule, from the molecule's groups and the face's sites. Each was searched with the potential PET-MAD (PET-MAD-S 1.6, learned from r²SCAN without spin), with D3(BJ) added, from many docked starts at a few sites of each kind, by climbing from half-made bonds and by driving them. A second search with a learned potential proposed further paths. DFT followed the likeliest paths of the likeliest sorts, going by their tops and by how firmly their products are held. A product is its own path's, where one was joined, and a lower one may lie at another site. A saddle has a negative curvature in DFT, and was followed down on both sides. No barrier was searched for between the gas, the bound state and a path's own start. A lower path, or another reaction altogether, may exist.", "warnings": "The optimiser's points go through the program's interface for dynamics, which can warn of a trajectory's energy whenever the search jumps to an unrelated structure. A real change of electronic state at a given structure shows against its single point, and is then listed as a doubt.", "states": "All of these are r²SCAN+rVV10's, unless a key names another method. An atom's number is its place in the cell, and a bonded neighbour is any atom within about 1.3 times the sum of the covalent radii, which at a saddle can be a mere contact. Energies count from the surface before the step, with any arriving gas far away. An imaginary wavenumber is from DFT's curvature along a direction that the optimiser's model gave, so its size is a lower limit. A slab's gap and edges are those of the whole thin slab at its k-points, surface states and underside included, so they aren't the material's own. Where a molecule has no bound empty level, its LUMO is a state of its box. The dipole is the whole cell's, and is positive where its positive end is on top. Positions are those of the molecule and the atoms that hold it, with the vacuum along +z."}, "known_errors": ["This method's transition states missed our check against measurements: r²SCAN+rVV10 put 18 of 19, mostly of small molecules on silicon and metals, lower against the gas than experiments do, and was off by 0.38 eV on average (76% of their mean size, or 3.7 decades in a rate at 250 °C), and rev-vdW-DF2 by 0.30 eV (59%). A second check judged r²SCAN+rVV10's mean errors by pass marks that we fixed beforehand. Its measurements are mostly of small molecules, and its desorptions mostly of weakly bound ones, near 200 K. The 55 free-energy barriers to desorption from metals were 22% off, mostly too high, which passes, but is no better than guessing one value for all (rev-vdW-DF2 was 30% off, mostly too low, and misses). Without Au and Ag r²SCAN+rVV10's error is 32%, which would miss. The 31 on bare oxides and graphite were 18% off, which passes (rev-vdW-DF2 was 29% off, and misses). The 20 prefactors of desorption were 1.5 decades off, mostly too high, which only just passes, but is no better than guessing one value for all. The 16 free-energy barriers to a first reaction on metals were 26% off, mostly too low, which misses (rev-vdW-DF2 was 26% off, mostly too low, and misses). The 14 free-energy barriers to a layer's decomposition on metals were 51% off, mostly too high, which misses, and is no better than guessing one value for all (rev-vdW-DF2 was 50% off, and misses). The worst was four times too high, in a perfect layer that left its fragments no free site, and 3 more layers gave no value. The 10 chances that a precursor reacts at a collision were 4.2 decades off, too high in 8, which misses, and is no better than guessing one value for all (rev-vdW-DF2 was 4.0 decades off, too high in 8, and misses). About half of those references are our estimates from the dose that saturates a face, whereas the calculation is for its best site. The 12 chances that H₂ or CH₄ reacts at a collision with a metal were 1.6 decades off, too high in 12, which passes (rev-vdW-DF2 was 1.0 decades off, too high in 10, and passes). The 43 full layers' densities were 27% off, which misses. On metals the outcome was right for 42 of 43 molecules that react on heating, and 18 of 27 that leave whole, which misses. Another 5 of its slowest cases hadn't ended. No rate was checked for a precursor of Mo, Ru or Hf, on a native oxide, or for any precursor on a layer.", "In r²SCAN+rVV10, 39 bound states moved by 0.02 eV on average (1% of the binding), and by 0.2 eV at most. The tops of 34 fastest reactions moved by 0.11 eV (11% of the barrier): four were lower by 0.1 to 0.5 eV, and three were higher, the worst by 0.8 and 1.2 eV. Once a slower reaction's top fell by 0.5 eV, which made it the fastest. Both searches share their potentials and their rules for sites, so they can miss the same path.", "Outside the rates, energies are electronic ones, extrapolated to no smearing, with no zero-point, thermal or entropy terms and no spin–orbit coupling. They hold for this slab and coverage, and the slab's size wasn't varied for this case.", "The face is one ideal slab, without steps, defects or impurities other than any that its description names, and it carries one such molecule in each cell.", "These are calculated steps on ideal slabs, and no forecast of whether or where a film grows, even where the methods agree. A rule that we built on such steps called 22 of 50 published cases of selective deposition rightly (44%), where always saying “no selectivity” gets 25.", "The Ta₂O₅ slab isn't in its lowest form. The values here count from the slab as it was prepared, unless they say otherwise."], "doubts": ["This is one patch of 1.3 nm² of one glass, whose sites differ from each other and from other patches'."], "binding": {"value": {"quantity": "adsorption energy, which is negative where it binds. With its sign turned it's the barrier to desorption, if none lies in the way of adsorption", "eV": {"r²SCAN+rVV10": -0.14, "HSE06-D3(BJ)": -0.15, "optB88-vdW": -0.16, "rev-vdW-DF2": -0.12, "ωB97M-V": -0.16}, "agreement": "The slab's 5 methods with dispersion agree on the sign, and span 0.04 eV, or 29% of r²SCAN+rVV10's value."}, "held_by": "no bond or hydrogen bond, going by distances", "shortest_distances_Å": {"its H to the face's H": 2.12}, "states": {"the surface alone": {"bonded_neighbours_Å": {"H102": "O84 0.97"}, "bader_charges_e": {"H102": 0.59}, "gap_eV": {"r²SCAN+rVV10": 2.26, "HSE06-D3(BJ)": 3.07}, "band_edges_from_the_vacuum_eV": {"r²SCAN+rVV10": {"highest_filled": -4.62, "lowest_empty": -2.36}, "HSE06-D3(BJ)": {"highest_filled": -5.08, "lowest_empty": -2.01}}, "dipole_e_Å": 0.78}, "the free molecule": {"bonded_neighbours_Å": {"H142": "H143 0.74", "H143": "H142 0.74"}, "bader_charges_e": {"H142": 0.0, "H143": 0.0}, "homo_lumo_gap_eV": {"r²SCAN+rVV10": 10.91, "HSE06-D3(BJ)": 11.49}}, "the bound molecule": {"bonded_neighbours_Å": {"H102": "O84 0.97", "H142": "H143 0.75", "H143": "H142 0.75"}, "bader_charges_e": {"H102": 0.59, "H142": -0.02, "H143": 0.02, "sum over the atoms from the gas": 0.0}, "gap_eV": {"r²SCAN+rVV10": 2.27, "HSE06-D3(BJ)": 3.07}, "dipole_e_Å": 0.79}}, "vibrations": {"method": "r²SCAN+rVV10, harmonic, with imaginary wavenumbers written as negative", "moving_atoms": "H2", "zero_point_energy_less_the_reactants_eV": 0.07, "wavenumbers_per_cm": [4327, 448, 331, 230, 155, 114]}, "positions_Å": "O84 6.13 9.65 15.34; H102 6.45 9.13 16.09; H142 7.36 8.28 17.95; H143 7.73 8.02 17.36"}, "reactions": [{"sort": "displacement of the fragment's cymene", "equation": "Ru(cymene)(chd·H)* + H₂ → Ru(chd·H)(H₂)* + cymene, with the co-reactant's H–H bond parted", "outcome": "All the structures that it had calculated, on any proposed path, were then linked to their near neighbours. The top that is given is the highest structure on the lowest such chain from the whole molecule to a product of this sort, perhaps at another site. That product is the one given on the surface. The products apart are the first search's, at the same site. Any doubts or notes on a saddle or a path are the first search's.", "doubts": ["Its top is the highest structure on the lowest way through all that DFT's search calculated, and may be no true saddle.", "Some of these results are doubtful; see the notes after them."], "values": [{"quantity": "barrier, from the bound molecule to the approximate top", "eV": {"r²SCAN+rVV10": 1.12, "HSE06-D3(BJ)": 1.18, "optB88-vdW": 1.08, "rev-vdW-DF2": 1.15, "ωB97M-V": 1.36}, "agreement": "The slab's 5 methods with dispersion span 0.28 eV, or 25% of r²SCAN+rVV10's value."}, {"quantity": "energy of the approximate top, from the reactants apart", "eV": {"r²SCAN+rVV10": 0.98, "HSE06-D3(BJ)": 1.03, "optB88-vdW": 0.93, "rev-vdW-DF2": 1.03, "ωB97M-V": 1.2}, "agreement": "The slab's 5 methods with dispersion agree on the sign, and span 0.27 eV, or 28% of r²SCAN+rVV10's value."}, {"quantity": "reaction energy with all the products on the surface, from the reactants apart"}, {"quantity": "reaction energy with the by-product in the gas, from the reactants apart", "eV": {"r²SCAN+rVV10": 1.08, "HSE06-D3(BJ)": 1.2, "optB88-vdW": 1.23, "rev-vdW-DF2": 1.01, "ωB97M-V": 1.37}, "agreement": "The slab's 5 methods with dispersion agree on the sign, and span 0.36 eV, or 33% of r²SCAN+rVV10's value."}, {"quantity": "desorption energy of the by-product, which includes the surface's relaxation afterwards, with no barrier searched for"}], "states": [{"state": "the approximate top", "lengths_Å": {"Ru103–H143": 2.95, "Ru103–C107": 2.82, "Ru103–C108": 2.12, "Ru103–C109": 2.1, "Ru103–C110": 2.64, "Ru103–C112": 3.0, "Ru103–C113": 3.13, "Ru103–H142": 2.48, "H142–H143": 0.75}, "bonded_neighbours_Å": {"Ru103": "C132 2.06, C133 2.09, C109 2.10, C131 2.11, C108 2.12, O97 2.08", "C107": "C113 1.37, C108 1.44, C105 1.50", "C108": "H121 1.09, C107 1.44, C109 1.44, Ru103 2.12", "C109": "H122 1.09, C110 1.44, C108 1.44, Ru103 2.10", "C110": "C112 1.38, C109 1.44, C111 1.50", "C112": "H126 1.09, C110 1.38, C113 1.42", "C113": "H127 1.08, C107 1.37, C112 1.42", "H142": "H143 0.75", "H143": "H142 0.75"}, "bader_charges_e": {"Ru103": 0.9, "C107": -0.02, "C108": -0.09, "C109": -0.09, "C110": -0.03, "C112": -0.03, "C113": -0.01, "H142": -0.05, "H143": 0.03}, "gap_eV": {"r²SCAN+rVV10": 1.73, "HSE06-D3(BJ)": 2.73}, "dipole_e_Å": 0.66}, {"state": "the surface after the step", "is": "a minimum", "lengths_Å": {"Ru103–H143": 1.54, "Ru103–H142": 1.55, "H142–H143": 1.65}, "bonded_neighbours_Å": {"Ru103": "H143 1.54, H142 1.55, O97 1.94, C133 2.10, C132 2.16, C131 2.20", "H142": "Ru103 1.55", "H143": "Ru103 1.54"}, "bader_charges_e": {"Ru103": 0.82, "H142": -0.08, "H143": -0.04}, "gap_eV": {"r²SCAN+rVV10": 2.13, "HSE06-D3(BJ)": 3.31}, "band_edges_from_the_vacuum_eV": {"r²SCAN+rVV10": {"highest_filled": -5.1, "lowest_empty": -2.97}, "HSE06-D3(BJ)": {"highest_filled": -5.92, "lowest_empty": -2.61}}, "dipole_e_Å": 0.34}, {"state": "the products together on the surface", "bonded_neighbours_Å": {"Ru103": "H143 1.54, H142 1.55, O97 1.96, C133 2.09, C132 2.14, C131 2.23", "C107": "C113 1.40, C108 1.40, C105 1.51", "C108": "H121 1.08, C109 1.39, C107 1.40", "C109": "H122 1.09, C108 1.39, C110 1.40", "C110": "C112 1.40, C109 1.40, C111 1.50", "C112": "H126 1.09, C113 1.39, C110 1.40", "C113": "H127 1.09, C112 1.39, C107 1.40", "H142": "Ru103 1.55", "H143": "Ru103 1.54"}, "bader_charges_e": {"Ru103": 0.81, "C107": -0.01, "C108": -0.03, "C109": -0.03, "C110": -0.01, "C112": -0.03, "C113": -0.02, "H142": -0.06, "H143": -0.02}, "gap_eV": {"r²SCAN+rVV10": 2.05, "HSE06-D3(BJ)": 3.22}, "dipole_e_Å": 0.29}], "positions_Å": {"the approximate top": "O97 2.15 5.23 15.92; Ru103 1.66 5.24 17.95; C104 5.96 3.77 20.03; C105 5.40 4.18 18.66; C106 5.53 5.69 18.44; C107 3.98 3.72 18.48; C108 2.94 4.24 19.32; C109 1.63 3.64 19.31; C110 1.32 2.65 18.32; C111 -0.01 1.97 18.33; C112 2.29 2.36 17.39; C113 3.63 2.84 17.49; H114 5.42 4.27 20.84; H115 7.01 4.06 20.09; H116 5.89 2.70 20.17; H117 5.99 3.67 17.90; H118 5.14 5.95 17.45; H119 4.97 6.24 19.20; H120 6.58 6.00 18.49; H121 3.23 4.85 20.18; H122 0.97 3.76 20.17; H123 -0.21 1.49 17.36; H124 -0.82 2.66 18.54; H125 -0.04 1.19 19.10; H126 2.03 1.69 16.57; H127 4.36 2.52 16.76; C131 -0.07 5.96 18.93; C132 1.13 6.41 19.56; C133 1.96 7.17 18.67; H142 -0.28 4.23 16.76; H143 -0.23 3.99 16.05", "the surface after the step": "O97 1.92 5.22 15.92; Ru103 1.12 5.93 17.54; C131 -0.54 6.67 18.77; C132 0.69 6.92 19.40; C133 1.60 7.66 18.62; H142 0.79 4.62 18.30; H143 2.28 5.35 18.37"}, "notes_on_the_results": {"doubts": ["Its top has no imaginary vibration among the atoms that were moved, so it's very flat, or needs more of the face to move."]}}, {"sort": "transfer of its hydrogen to the fragment's chd·H", "equation": "Ru(cymene)(chd·H)* + H₂ → RuH(cymene)* + chd·H₂", "reacting_bonds": {"where_the_path's_search_began": "with its hydrogen going to a CH bonded to two C and one Ru", "bonds_to_form": ["H143–C131", "Ru103–H142"], "bonds_to_break": ["H142–H143"], "bonds_free_to_break_or_stay": ["Ru103–C131"]}, "outcome": "Two saddles were found on the path.", "doubts": ["Some of these results are doubtful; see the notes after them."], "values": [{"quantity": "barrier, from the bound molecule to the highest saddle", "eV": {"r²SCAN+rVV10": 1.04, "HSE06-D3(BJ)": 1.06, "optB88-vdW": 1.07, "rev-vdW-DF2": 1.07, "ωB97M-V": 1.01}, "agreement": "The slab's 5 methods with dispersion span 0.06 eV, or 6% of r²SCAN+rVV10's value."}, {"quantity": "energy of the highest saddle, from the reactants apart", "eV": {"r²SCAN+rVV10": 0.91, "HSE06-D3(BJ)": 0.91, "optB88-vdW": 0.91, "rev-vdW-DF2": 0.95, "ωB97M-V": 0.85}, "agreement": "The slab's 5 methods with dispersion agree on the sign, and span 0.10 eV, or 11% of r²SCAN+rVV10's value."}, {"quantity": "largest rise to a saddle on the path itself, between the two states that give it in r²SCAN+rVV10", "definition": "The energy of saddle 2 less that of intermediate 1. It's the path's largest rise from a minimum to a later saddle. It isn't that of the equation as written, since other bonds have changed too (in intermediate 1, O97–H142 formed).", "eV": {"r²SCAN+rVV10": 1.3, "HSE06-D3(BJ)": 1.39, "optB88-vdW": 1.11, "rev-vdW-DF2": 1.3, "ωB97M-V": 1.56}, "agreement": "The slab's 5 methods with dispersion span 0.45 eV, or 35% of r²SCAN+rVV10's value."}, {"quantity": "reaction energy with all the products on the surface, from the reactants apart"}, {"quantity": "reaction energy with the by-product in the gas, from the reactants apart", "eV": {"r²SCAN+rVV10": 0.54, "HSE06-D3(BJ)": 0.45, "optB88-vdW": 0.61, "rev-vdW-DF2": 0.46, "ωB97M-V": 0.53}, "agreement": "The slab's 5 methods with dispersion agree on the sign, and span 0.16 eV, or 30% of r²SCAN+rVV10's value."}, {"quantity": "desorption energy of the by-product, which includes the surface's relaxation afterwards, with no barrier searched for"}], "notes": ["Where two minima follow each other on the path, the saddle between them wasn't located. They can differ in conformation or in bonding."], "states": [{"state": "saddle 1", "is": "a saddle", "energy_eV": 0.91, "lengths_Å": {"H143–C131": 2.56, "Ru103–H142": 2.24, "H142–H143": 0.76, "Ru103–C131": 2.21}, "angles_deg": {"H142–H143–C131": 108, "Ru103–C131–H143": 51, "H143–H142–Ru103": 68, "C131–Ru103–H142": 81}, "imaginary_wavenumber_per_cm": 236, "bonded_neighbours_Å": {"Ru103": "9 C at 2.09 to 2.36", "C131": "H139 1.09, C132 1.42, C130 1.53, Ru103 2.21", "H142": "H143 0.76", "H143": "H142 0.76"}, "bader_charges_e": {"Ru103": 0.87, "C131": -0.12, "H142": 0.06, "H143": -0.06}, "gap_eV": {"r²SCAN+rVV10": 2.31, "HSE06-D3(BJ)": 3.25}, "dipole_e_Å": 1.0, "other_bonds_since_the_reactants": "O97–Ru103 parted"}, {"state": "the path's end", "is": "a minimum", "lengths_Å": {"H143–C131": 1.22, "Ru103–H142": 1.55, "H142–H143": 2.22, "Ru103–C131": 2.31}, "bonded_neighbours_Å": {"Ru103": "H142 1.55, H143 1.78, O97 1.97, C132 2.02, C133 2.12, C131 2.31, C109 2.49", "C131": "H139 1.09, H143 1.22, C132 1.47, C130 1.54, Ru103 2.31", "H142": "Ru103 1.55", "H143": "C131 1.22, Ru103 1.78"}, "bader_charges_e": {"Ru103": 0.8, "C131": -0.02, "H142": -0.11, "H143": -0.04}, "gap_eV": {"r²SCAN+rVV10": 2.13, "HSE06-D3(BJ)": 3.18}, "dipole_e_Å": 0.81, "other_bonds_since_the_reactants": "Ru103–H143 formed, and Ru103–C107, Ru103–C108, Ru103–C110, Ru103–C112 and Ru103–C113 parted"}, {"state": "the surface after the step", "is": "a minimum", "lengths_Å": {"Ru103–H142": 1.64}, "bonded_neighbours_Å": {"Ru103": "H142 1.64, O97 1.93, C107 2.12, C108 2.15, C110 2.15, C109 2.18, C112 2.28, C113 2.28", "H142": "Ru103 1.64"}, "bader_charges_e": {"Ru103": 0.92, "H142": -0.28}, "gap_eV": {"r²SCAN+rVV10": 1.84, "HSE06-D3(BJ)": 3.1}, "band_edges_from_the_vacuum_eV": {"r²SCAN+rVV10": {"highest_filled": -4.9, "lowest_empty": -3.06}, "HSE06-D3(BJ)": {"highest_filled": -5.58, "lowest_empty": -2.48}}, "dipole_e_Å": 0.65}], "notes_on_the_results": {"doubts": ["Intermediate 2 lies 1.15 eV above intermediate 1. No path up to it was converged, so a higher saddle may lie there.", "By intermediate 1, O97–H142 formed too. The energies include that.", "At saddle 2 none of the step's own bonds is clearly forming or breaking: each is either well beyond a bond's length or little changed by the unstable mode, in which H143 moves most. So it's either a very loose saddle or that of another motion on the way, such as a group's turning. Values that rest on it are this path's, and a better path may lie lower."]}}, {"sort": "scission of its H–H bond across the fragment's bond to the face", "equation": "Ru(cymene)(chd·H)* + H₂ → RuH(cymene)(chd·H)* + H*, with that H on an atom that held the fragment, and then RuC₁₆H₂₄ leaves to the gas", "reacting_bonds": {"where_the_path's_search_began": "with its hydrogen going to an O atom bonded to one Ru and one Ta", "bonds_to_form": ["H143–O97", "Ru103–H142"], "bonds_to_break": ["H142–H143"], "bonds_free_to_break_or_stay": ["Ru103–O97"]}, "outcome": "One saddle was found on the path. DFT relaxed another start at this site to a minimum with the by-product still adsorbed, and that gives the products on the surface. No way to it was joined. The by-product was then taken away and the rest relaxed by DFT, with no saddle for its leaving searched for.", "doubts": ["Some of these results are doubtful; see the notes after them."], "values": [{"quantity": "barrier, from the bound molecule to the highest saddle", "eV": {"r²SCAN+rVV10": 1.07, "HSE06-D3(BJ)": 1.02, "optB88-vdW": 1.04, "rev-vdW-DF2": 0.99, "ωB97M-V": 0.99}, "agreement": "The slab's 5 methods with dispersion span 0.08 eV, or 7% of r²SCAN+rVV10's value."}, {"quantity": "energy of the highest saddle, from the reactants apart", "eV": {"r²SCAN+rVV10": 0.93, "HSE06-D3(BJ)": 0.87, "optB88-vdW": 0.89, "rev-vdW-DF2": 0.88, "ωB97M-V": 0.83}, "agreement": "The slab's 5 methods with dispersion agree on the sign, and span 0.10 eV, or 11% of r²SCAN+rVV10's value."}, {"quantity": "reaction energy with all the products on the surface, from the reactants apart"}, {"quantity": "reaction energy with the by-product in the gas, from the reactants apart", "eV": {"r²SCAN+rVV10": 0.96, "HSE06-D3(BJ)": 1.06, "optB88-vdW": 1.23, "rev-vdW-DF2": 0.72, "ωB97M-V": 1.01}, "agreement": "The slab's 5 methods with dispersion agree on the sign, and span 0.51 eV, or 53% of r²SCAN+rVV10's value."}, {"quantity": "desorption energy of the by-product, which includes the surface's relaxation afterwards, with no barrier searched for"}], "states": [{"state": "the saddle", "is": "a saddle", "energy_eV": 0.93, "lengths_Å": {"H143–O97": 2.03, "Ru103–H142": 2.37, "H142–H143": 0.76, "Ru103–O97": 2.86}, "angles_deg": {"H142–H143–O97": 157, "Ru103–O97–H143": 56, "H143–H142–Ru103": 84, "O97–Ru103–H142": 62}, "imaginary_wavenumber_per_cm": 238, "bonded_neighbours_Å": {"O97": "Ta76 1.78", "Ru103": "9 C at 2.09 to 2.31", "H142": "H143 0.76", "H143": "H142 0.76"}, "bader_charges_e": {"O97": -1.08, "Ru103": 0.84, "H142": -0.09, "H143": 0.09, "sum over the atoms from the gas": 0.0}, "gap_eV": {"r²SCAN+rVV10": 2.44, "HSE06-D3(BJ)": 3.48}, "dipole_e_Å": 1.06}, {"state": "the products together on the surface", "bonded_neighbours_Å": {"O97": "H143 0.98, Ta76 1.90", "Ru103": "H142 1.60, 9 C at 2.10 to 2.30", "H142": "Ru103 1.60", "H143": "O97 0.98"}, "bader_charges_e": {"O97": -1.21, "Ru103": 0.6, "H142": -0.2, "H143": 0.59}, "gap_eV": {"r²SCAN+rVV10": 2.41, "HSE06-D3(BJ)": 3.32}, "dipole_e_Å": 0.65}, {"state": "the product without its by-product", "bonded_neighbours_Å": {"O97": "H143 0.96, Ta76 1.92", "H143": "O97 0.96"}, "bader_charges_e": {"O97": -1.18, "H143": 0.59}, "gap_eV": {"r²SCAN+rVV10": 3.7, "HSE06-D3(BJ)": 4.8}, "dipole_e_Å": 0.15}], "notes_on_the_results": {"doubts": ["Its by-product was taken away and the rest relaxed. A short scan of any bond that held it met nothing harder than the reaction itself, but no saddle was searched for, so the rate is an upper limit."]}}], "rates": {"about": "Rates are by transition-state theory, from each named method's energies on r²SCAN+rVV10's structures, with a value for each temperature. The spread is the range of the methods' logarithms. rev-vdW-DF2 and optB88-vdW are close kin, so their agreement shows little. Gases are ideal, with their translation, rigid rotation, symmetry number and spin. Calculated vibrations are r²SCAN+rVV10's harmonic ones, of the whole molecule and of the surface's light atoms that it engages. A small imaginary one counts as real, and any under 50 cm⁻¹ is raised to that. Estimated vibrations come from a rule of ours, which turns a gas's rigid motions into soft vibrations and is fitted to calculated ones, so their prefactors are only typical ones. On 919 calculated states, most of them outside that fit, it misses the free energy's thermal part by 12% on average (about 13-fold in a rate at 280 °C), and by far more with bulky ligands, so it's shifted to match a like calculated state where there is one. Where H₂ meets a precursor's fragment, the estimate for a top or an added product is instead the median of the like calculated ones, which misses those by 7% on average. Every site is taken to cover 0.2 nm², to match the calculated one, to ignore its neighbours and to trap each molecule that strikes it while it's empty. Desorption follows from that by detailed balance. “At once” marks a constant over kT/h, about 10¹³ s⁻¹, where this theory fails and no spread is given. A reaction's rate is how fast an unreacted site is converted for good, if that were its only reaction. A product can fall back until its by-product leaves, or until a further step uses it up, which is assumed to take a second. Only the time that a site spends unreacted is counted, so a rate can exceed that step's. The rate includes the wait for a molecule, so it can't exceed the collisions, and methods that all reach that limit may still differ on the barrier. Tunnelling, other conformers and a weakly bound molecule's free gliding are left out, so the spread isn't the whole error. These are single steps on an ideal face, and not rates of growth.", "celsius": [150, 250, 350, 450], "gas_pressure_Pa": 10, "log10_collisions_with_a_site_per_second": [5.3, 5.2, 5.2, 5.1], "the_whole_molecule": {"vibrations": "calculated", "entropy_of_adsorption_J_per_mol_K_at_250_C_and_1_bar": -85, "desorption": {"log10_prefactor_per_second_at_250_C": 13.4, "arrhenius_activation_energy_eV_at_250_C": {"r²SCAN+rVV10": 0.04, "optB88-vdW": 0.06, "HSE06-D3(BJ)": 0.06, "ωB97M-V": 0.06}, "log10_rate_constant_per_second": {"r²SCAN+rVV10": [12.9, 13.0, 13.1, 13.1], "rev-vdW-DF2": ["at once", "at once", "at once", "at once"], "optB88-vdW": [12.7, 12.8, 12.9, 12.9], "HSE06-D3(BJ)": [12.7, 12.9, 12.9, 13.0], "ωB97M-V": [12.6, 12.8, 12.9, 12.9]}}, "log10_share_of_sites_taken_if_it_did_not_react": {"r²SCAN+rVV10": [-7.6, -7.8, -7.9, -7.9], "rev-vdW-DF2": [-7.9, -8.0, -8.0, -8.1], "optB88-vdW": [-7.4, -7.6, -7.7, -7.8], "HSE06-D3(BJ)": [-7.5, -7.7, -7.8, -7.8], "ωB97M-V": [-7.4, -7.6, -7.7, -7.8], "spread": [0.5, 0.4, 0.3, 0.3]}}, "reactions": [{"equation": "Ru(cymene)(chd·H)* + H₂ → Ru(chd·H)(H₂)* + cymene, with the co-reactant's H–H bond parted", "note": "An approximate top stands in for its transition state, so its rate is rough.", "vibrations": "calculated and estimated", "over_its_transition_state_from_the_bound_molecule": {"log10_prefactor_per_second_at_250_C": 12.7, "arrhenius_activation_energy_eV_at_250_C": {"r²SCAN+rVV10": 1.11, "rev-vdW-DF2": 1.15, "optB88-vdW": 1.08, "HSE06-D3(BJ)": 1.18, "ωB97M-V": 1.36}, "log10_rate_constant_per_second": {"r²SCAN+rVV10": [-0.6, 2.0, 3.7, 4.9], "rev-vdW-DF2": [-1.0, 1.6, 3.4, 4.7], "optB88-vdW": [-0.2, 2.3, 3.9, 5.1], "HSE06-D3(BJ)": [-1.4, 1.3, 3.1, 4.4], "ωB97M-V": [-3.5, -0.4, 1.7, 3.2], "spread": [3.3, 2.7, 2.2, 1.9]}}, "log10_reverse_rate_constant_per_second": {"r²SCAN+rVV10": [2.2, 4.3, 5.8, 6.9], "rev-vdW-DF2": [2.8, 4.8, 6.2, 7.2], "optB88-vdW": [2.2, 4.4, 5.8, 6.9], "HSE06-D3(BJ)": [0.6, 3.0, 4.7, 5.9], "ωB97M-V": [1.4, 3.7, 5.2, 6.4], "spread": [2.2, 1.8, 1.5, 1.3]}, "desorption_of_its_by_product": {"log10_prefactor_per_second_at_250_C": 17.2, "arrhenius_activation_energy_eV_at_250_C": {"r²SCAN+rVV10": 0.82, "rev-vdW-DF2": 0.65, "optB88-vdW": 1.02, "HSE06-D3(BJ)": 1.03, "ωB97M-V": 0.97}, "log10_rate_constant_per_second": {"r²SCAN+rVV10": [7.4, 9.3, 10.6, 11.4], "rev-vdW-DF2": [9.4, 10.9, 11.9, 12.6], "optB88-vdW": [5.1, 7.4, 9.0, 10.1], "HSE06-D3(BJ)": [4.9, 7.3, 8.9, 10.0], "ωB97M-V": [5.7, 7.9, 9.4, 10.4], "spread": [4.5, 3.6, 3.0, 2.6]}}, "log10_chance_that_a_colliding_molecule_reacts_before_it_leaves": {"r²SCAN+rVV10": [-13.5, -11.1, -9.4, -8.2], "rev-vdW-DF2": [-14.1, -11.6, -9.8, -8.5], "optB88-vdW": [-12.9, -10.6, -9.0, -7.8], "HSE06-D3(BJ)": [-14.1, -11.6, -9.8, -8.5], "ωB97M-V": [-16.1, -13.2, -11.2, -9.7], "spread": [3.2, 2.6, 2.2, 1.9]}, "log10_rate_per_site_per_second_if_it_were_the_only_reaction": {"r²SCAN+rVV10": [-8.2, -5.8, -4.2, -3.0], "rev-vdW-DF2": [-8.9, -6.4, -4.7, -3.4], "optB88-vdW": [-7.6, -5.3, -3.8, -2.7], "HSE06-D3(BJ)": [-8.9, -6.4, -4.6, -3.4], "ωB97M-V": [-10.9, -8.0, -6.0, -4.6], "spread": [3.3, 2.7, 2.2, 1.9]}}, {"equation": "Ru(cymene)(chd·H)* + H₂ → RuH(cymene)* + chd·H₂", "vibrations": "calculated", "over_its_transition_state_from_the_bound_molecule": {"log10_prefactor_per_second_at_250_C": 11.8, "log10_rate_constant_per_second": {"r²SCAN+rVV10": [-0.7, 1.7, 3.3, 4.5], "rev-vdW-DF2": [-1.0, 1.5, 3.1, 4.3], "optB88-vdW": [-1.0, 1.5, 3.1, 4.3], "HSE06-D3(BJ)": [-0.9, 1.6, 3.2, 4.4], "ωB97M-V": [-0.3, 2.0, 3.6, 4.7], "spread": [0.7, 0.5, 0.5, 0.4]}}, "log10_rate_per_site_per_second_if_it_were_the_only_reaction": {"r²SCAN+rVV10": [-8.3, -6.1, -4.6, -3.5], "rev-vdW-DF2": [-8.8, -6.5, -4.9, -3.7], "optB88-vdW": [-8.4, -6.1, -4.6, -3.5], "HSE06-D3(BJ)": [-8.3, -6.1, -4.6, -3.4], "ωB97M-V": [-7.7, -5.6, -4.1, -3.1], "spread": [1.1, 0.9, 0.8, 0.6]}}, {"equation": "Ru(cymene)(chd·H)* + H₂ → RuH(cymene)(chd·H)* + H*, with that H on an atom that held the fragment, and then RuC₁₆H₂₄ leaves to the gas", "vibrations": "calculated", "over_its_transition_state_from_the_bound_molecule": {"log10_prefactor_per_second_at_250_C": 11.7, "log10_rate_constant_per_second": {"r²SCAN+rVV10": [-1.0, 1.4, 3.1, 4.3], "rev-vdW-DF2": [-0.1, 2.2, 3.7, 4.8], "optB88-vdW": [-0.7, 1.7, 3.3, 4.5], "HSE06-D3(BJ)": [-0.5, 1.9, 3.5, 4.6], "ωB97M-V": [0.0, 2.2, 3.8, 4.9], "spread": [1.0, 0.8, 0.7, 0.6]}}, "log10_rate_per_site_per_second_if_it_were_the_only_reaction": {"r²SCAN+rVV10": [-8.7, -6.4, -4.8, -3.7], "rev-vdW-DF2": [-8.0, -5.8, -4.3, -3.3], "optB88-vdW": [-8.1, -5.9, -4.4, -3.3], "HSE06-D3(BJ)": [-7.9, -5.8, -4.3, -3.2], "ωB97M-V": [-7.4, -5.4, -4.0, -2.9], "spread": [1.3, 1.0, 0.8, 0.8]}}]}, "notes_on_the_results": {"doubts": ["The fragment is taken as given. By r²SCAN+rVV10 at 250 °C and 10 Pa it forms at 10^2.0 s⁻¹ for each site, and falls back at 10^9.0 s⁻¹."]}, "run_times": ["r²SCAN+rVV10 relaxation, with the learned potential PET-MAD choosing the steps, 17 runs (102 to 143 atoms): 67 to 1,165 s each on 16 vCPUs (AMD EPYC, Intel Xeon).", "r²SCAN+rVV10 single point, with a search for lower electronic states, 28 runs (102 to 143 atoms): 190 to 731 s each on 16 vCPUs (AMD EPYC, Intel Xeon).", "r²SCAN+rVV10 relaxation of a molecule in the DFT code, with the learned potential PET-MAD choosing the steps, 3 runs (2 to 24 atoms): 13 to 38 s each on 8 vCPUs (AMD EPYC, Intel Xeon).", "r²SCAN+rVV10 single point of a molecule in the DFT code, with a search for lower electronic states, 3 runs (2 to 24 atoms): 18 to 68 s each on 8 vCPUs (AMD EPYC, Intel Xeon).", "search for the step's paths with the learned potential PET-MAD and D3(BJ), 3 runs (143 atoms): 3,673 to 9,176 s each on 16 vCPUs (AMD EPYC).", "first guesses at the step's saddles with the learned potential PET-MAD and D3(BJ), 3 runs (143 atoms): 433 to 563 s each on 16 vCPUs (AMD EPYC).", "searches for saddles and their ends with a learned potential, and not DFT, 9 runs (143 atoms): 10 to 551 s each on one shared H100.", "turning groups about their bonds, with no energies, 3 runs: 3 to 6 s each on 4 vCPUs (Intel Xeon).", "checks of the proposed structures with the learned potential PET-MAD and D3(BJ), 3 runs (143 atoms): 424 to 1,270 s each on 8 vCPUs (AMD EPYC).", "r²SCAN+rVV10 search for saddles and their ends in the DFT code, with the learned potential PET-MAD choosing the steps, 3 runs (143 atoms): 801 to 14,694 s each on 32 vCPUs (AMD EPYC, Intel Xeon).", "anneals by molecular dynamics, and relaxations with a learned potential, and not DFT, 3 runs (119 to 143 atoms): 14 to 76 s each on one shared H100.", "rev-vdW-DF2 single point of a molecule in the DFT code, with a search for lower electronic states, 3 runs (2 to 24 atoms): 10 to 50 s each on 8 vCPUs (AMD EPYC, Intel Xeon).", "optB88-vdW single point of a molecule in the DFT code, with a search for lower electronic states, 3 runs (2 to 24 atoms): 10 to 50 s each on 8 vCPUs (AMD EPYC, Intel Xeon).", "HSE06-D3(BJ) single point of a molecule in the DFT code, with a search for lower electronic states, 2 runs (2 to 16 atoms): 9 to 52 s each on 8 vCPUs (AMD EPYC, Intel Xeon).", "ωB97M-V single point of a molecule in the DFT code, with a search for lower electronic states, 2 runs (2 to 16 atoms): 25 to 147 s each on 8 vCPUs (AMD EPYC, Intel Xeon).", "rev-vdW-DF2 single point, with a search for lower electronic states, 8 runs (102 to 143 atoms): 57 to 137 s each on 16 vCPUs (AMD EPYC, Intel Xeon).", "optB88-vdW single point, with a search for lower electronic states, 8 runs (102 to 143 atoms): 60 to 416 s each on 16 vCPUs (AMD EPYC, Intel Xeon).", "HSE06-D3(BJ) single point, with a search for lower electronic states, 8 runs (102 to 143 atoms): 396 to 2,814 s each on 16 vCPUs (AMD EPYC, Intel Xeon).", "ωB97M-V single point, with a search for lower electronic states, 8 runs (102 to 143 atoms): 1,735 to 7,927 s each on 16 vCPUs (AMD EPYC, Intel Xeon).", "rev-vdW-DF2 single points on 6 structures in the DFT code, with a search for lower electronic states (143 atoms): 544 s on 16 vCPUs (AMD EPYC).", "optB88-vdW single points on 6 structures in the DFT code, with a search for lower electronic states (143 atoms): 1,128 s on 16 vCPUs (Intel Xeon).", "HSE06-D3(BJ) single points on 6 structures in the DFT code, with a search for lower electronic states (143 atoms): 4,563 s on 16 vCPUs (Intel Xeon).", "a run of the DFT code that needed more memory (127 atoms): 2,438 s on 16 vCPUs (Intel Xeon).", "ωB97M-V single points on 6 structures in the DFT code, with a search for lower electronic states (143 atoms): 15,526 s on 32 vCPUs (Intel Xeon).", "search for the lowest product with the learned potential PET-MAD and D3(BJ) (143 atoms): 633 s on 16 vCPUs (AMD EPYC).", "r²SCAN+rVV10 search near a path's top in the DFT code, with the learned potential PET-MAD choosing the steps (143 atoms): 1,047 s on 16 vCPUs (Intel Xeon).", "HSE06-D3(BJ) single point of a molecule in the DFT code, with a search for lower electronic states, 2 runs (24 to 41 atoms): 83 to 131 s each on 16 vCPUs (Intel Xeon).", "ωB97M-V single point of a molecule in the DFT code, with a search for lower electronic states, 2 runs (24 to 41 atoms): 61 to 217 s each on 16 vCPUs (AMD EPYC).", "rev-vdW-DF2 single points on 3 structures in the DFT code, with a search for lower electronic states (143 atoms): 556 s on 16 vCPUs (Intel Xeon).", "optB88-vdW single points on 3 structures in the DFT code, with a search for lower electronic states (143 atoms): 387 s on 16 vCPUs (Intel Xeon).", "HSE06-D3(BJ) single points on 3 structures in the DFT code, with a search for lower electronic states (143 atoms): 4,290 s on 16 vCPUs (Intel Xeon).", "ωB97M-V single points on 3 structures in the DFT code, with a search for lower electronic states (143 atoms): 12,799 s on 16 vCPUs (Intel Xeon).", "r²SCAN+rVV10 force constants by finite differences in the DFT code, 24 runs (41 to 143 atoms): 228 to 2,893 s each on 16 vCPUs (AMD EPYC, Intel Xeon).", "r²SCAN+rVV10 force constants by finite differences in the DFT code, 2 runs (2 to 16 atoms): 25 to 777 s each on 8 vCPUs (AMD EPYC, Intel Xeon).", "r²SCAN+rVV10 relaxation of a molecule in the DFT code, with the learned potential PET-MAD choosing the steps (41 atoms): 60 s on 16 vCPUs (AMD EPYC).", "r²SCAN+rVV10 single point of a molecule in the DFT code, with a search for lower electronic states (41 atoms): 130 s on 16 vCPUs (Intel Xeon).", "rev-vdW-DF2 single point of a molecule in the DFT code, with a search for lower electronic states (41 atoms): 68 s on 16 vCPUs (Intel Xeon).", "optB88-vdW single point of a molecule in the DFT code, with a search for lower electronic states (41 atoms): 115 s on 16 vCPUs (Intel Xeon)."]}